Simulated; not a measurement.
{"formula": "Sr2CaRuO6", "space_group": "P2_1/c", "property": "Bader charges", "method": {"name": "r²SCAN, with Bader's analysis of the density", "program": "our DFT code", "known_error": "In our tests on over 100 crystals, our DFT code's and VASP's mean charges of an element differed by 0.01 e in the median, and by about 0.3 e at most, in perchlorates, where our DFT code's match a calculation with all the electrons."}, "notes": ["A Bader charge is not an oxidation state: in a salt it's usually smaller, and in an alloy it also counts how the atoms share the space.", "Our own script averages the atoms' charges, and gives any maximum of the density on a bond between two like atoms of a non-metal or metalloid to those atoms.", "Electrons between the atoms, as in an electride, count as an atom's unless the density has a maximum there.", "The remaining notes are on the crystal's structure and ground state.", "Without a U, r²SCAN can turn an insulating oxide or halide with moments into a metal.", "r²SCAN can give a metal moments that are too large, or that the real one lacks, and can choose the wrong order."], "caution": "The crystal's structure or ground state is in some doubt; see the notes after the results.", "structure": {"cell": {"a": 5.737, "b": 5.834, "c": 9.93, "beta": 124.93}, "sites": [["Sr", "4e", 0.2594, 0.0438, 0.7492], ["Ca", "2a", 0, 0, 0], ["Ru", "2d", 0.5, 0, 0.5], ["O", "4e", 0.1952, 0.0215, 0.2724], ["O", "4e", 0.2721, 0.6906, 0.0402], ["O", "4e", 0.3584, 0.2329, 0.0436]], "relaxed_in": "r²SCAN", "starting_structure": "a calculated one from the Alexandria database"}, "values": {"mean_charges_e": {"Sr": 1.63, "Ca": 1.55, "Ru": 2.27, "O": -1.18}, "mean_basin_volumes_Å3": {"Sr": 16.5, "Ca": 10.9, "Ru": 9.2, "O": 13.9}}, "ground_state": {"method": "r²SCAN", "program": "our DFT code", "energy_above_hull_meV_per_atom": 0, "magnetic_order": "ferromagnetic", "kind_of_order_is_decided_in_this_method": false}, "notes_on_the_results": {"notes": ["The remaining notes are on the crystal's structure and ground state.", "The magnetic order is undecided, since the lowest states are too close to rank with confidence.", "The ground state leaves out spin–orbit coupling, which is strong on Ru, and can change or remove the moments, and with them the order and any gap."]}, "run_times": {"this_property": ["Our DFT code, r²SCAN single point with Bader charges (20 atoms, 336 k-points, spin-polarised): 87 s on 16 vCPUs (AMD EPYC)."]}}